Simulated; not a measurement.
{"formula": "Bi3AuO6", "space_group": "P2/m", "property": "refractive index and optical absorption", "method": {"name": "r²SCAN by independent particles, moved to HSE06's gap, without excitons, local fields, phonons or spin–orbit coupling", "program": "dft", "known_error": "In our tests on 54 crystals with direct gaps over 1.2 eV, it missed the refractive index measured below the gap by 3% on average, while Abbe numbers were about a quarter too high, and absorption near the edge was often only half the measured."}, "notes": ["If p, d or f levels of Bi and Au form a band edge, spin–orbit coupling mixes them, which can brighten a weak or forbidden transition, though not one that parity forbids, and can shrink the spread between polarisations.", "The onsets share the error of HSE06's gap. In our tests on 150 semiconductors to which it gave 1 to 4 eV, HSE06 missed the measured gap by 0.3 eV on average, and was up to about 1 eV too narrow in ionic ones.", "Coordinates of k are in the reciprocal axes of the conventional cell.", "The remaining notes are on the crystal's structure and ground state.", "In our tests on compounds of Rh, Ir, Pd, Pt or Au with oxygen or a halogen, the gap in r²SCAN was typically 30 to 50% narrower than HSE06's, which may itself be too wide."], "values": {"refractive_index_at_long_wavelengths": 2.43, "electronic_permittivity": 5.93, "refractive_index_at_589_nm": 2.57, "refractive_index_at_589_nm_by_polarisation": {"at 33° from a": 2.44, "along b": 2.61, "at 23° from c": 2.64}, "birefringence_at_long_wavelengths": 0.17, "birefringence_at_589_nm": 0.202, "abbe_number": null, "onset_of_direct_absorption_at_1_per_μm_eV": 2.69, "onset_above_band_gap_eV": 0.32, "onset_of_direct_absorption_at_10_per_μm_eV": 3.01, "direct_absorption_at_589_nm_per_μm": 0, "efficiency_of_an_ideal_solar_cell_0.5_μm_thick_by_direct_absorption_percent": 8.2}, "structure": {"cell": {"a": 3.981, "b": 5.66, "c": 6.98, "beta": 100.2}, "sites": [["Bi", "1a", 0, 0, 0], ["Bi", "2n", 0.3904, 0.5, 0.7389], ["Au", "1c", 0, 0, 0.5], ["O", "2j", 0.5, 0.2674, 0], ["O", "4o", 0.0679, 0.2424, 0.3016]], "relaxed_in": "r²SCAN", "starting_structure": "a calculated one, made by putting other elements into a structure from the Materials Project or the Crystallography Open Database and relaxing it with the learned potential PET-OMat"}, "ground_state": {"method": "r²SCAN", "program": "dft", "energy_above_hull_meV_per_atom": 24, "magnetic_order": "none"}, "notes_on_the_results": {"notes": ["Every transition is moved up by 0.96 eV, which makes the least direct gap 2.42 eV, as in HSE06. The band gap in HSE06 is 2.37 eV, and without phonons nothing is absorbed between the two.", "The transition across r²SCAN's least direct gap, at the zone-boundary point k = (0.5, 0.5, 0), is forbidden or nearly so: its Kane energy 2|p|²/m is under 0.01 eV. The first transition at that point whose mean Kane energy is 1 eV or more lies 2.91 eV higher.", "Some polarisation reaches 1 per μm at 2.65 eV, and at 3.00 eV all of them do, a spread of 0.35 eV. The first polarisation lies at 37° from c and the last at 28° from c, 65° apart.", "Up to 9 eV, the mean ε₂, smoothed, has peaks of 1.5 at 3.1 eV, 9.8 at 5.5 eV and 8.6 at 7.8 eV.", "The mean index rises by 0.1425 from 656 to 486 nm, for an Abbe number of 11.0, which doesn't count, since the crystal absorbs at or near those wavelengths.", "Sunlight (AM1.5G) offers 7.9 mA/cm² above the band gap of 2.37 eV, of which a film 500 nm thick on a mirror, with no reflection at its front, absorbs 4.3 by direct transitions. With only the radiative loss of a perfect absorber with that gap, a film's efficiency would be 8.2%.", "The remaining notes are on the crystal's structure and ground state.", "The crystal's relaxation began in space group P-1 with 10 atoms in the primitive cell, and ended within 0.03 Å of the higher symmetry of space group P2/m."]}, "run_times": {"this_property": ["HSE06 single point with band energies (10 atoms, 108 k-points, bands at 6 k-points): 41 s on 16 vCPUs (Intel Xeon).", "r²SCAN single point with independent-particle optics, 2 runs (10 atoms, 112 k-points): 30 s (1 k-point for the optics, 14 empty bands) and 3.5 min (33 empty bands) on 4 vCPUs (AMD EPYC).", "Together these used 27 vCPU-minutes."]}}